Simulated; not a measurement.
{"material": "amorphous Ta₂O₅", "defect": "P in place of Ta", "method": "These results are calculated by density functional theory, in the hybrid HSE06 unless a key names another functional. The film is modelled by 6 periodic cells, with no surface, which were chosen from 8 for a low energy and a wide gap. First the learned potential PET-MAD-S 1.6 quenched them from the melt at about 70 K/ps, with springs to keep hot anions from pairing. r²SCAN then aged each by keeping whichever of over 100 local disturbances lowered it, and r²SCAN+rVV10 relaxed it to zero stress. Plain r²SCAN then relaxed its atoms once more. Each site is a random Ta atom of a cell. The film only relaxes about the defect, and isn't melted or annealed with it, so an impurity that was there during growth may be bonded otherwise. Our plane-wave PAW DFT code relaxed each charge at fixed volume and spin, first in r²SCAN (500 eV) from distorted starts and from the neighbouring charges' structures, and then in HSE06 (450 eV) from the best of those, at Γ. Spin–orbit coupling and zero-point motion are left out. Charged cells have Kumagai and Oba's correction, and vertical levels that of Gake et al., both in our own code, with the film's dielectric constants from perturbation theory in r²SCAN, at Γ in one to three of its cells.", "known_error": "In our tests, mostly on vacancies, H and main-group guests in oxides and nitrides, a site's thermodynamic level in HSE06 moved by 0.05 eV in VASP at the same structures (root mean square), by 0.2 in a cell four times as large, and by 0.2 with 60% more starts, which moved a mean of six sites by 0.1. Most hardly moved, and a few by 1 eV or more. Those starts moved HSE06's vertical levels by 0.4 eV, and formation energies in both HSE06 and r²SCAN by 0.2, apart from two sites in Si₃N₄. Where we compared them, HSE06's gaps of such cells lay from about 1.5 eV under measured ones (SiO₂ and AlN) to about 1 over (Nb₂O₅), so whether a level near an edge is in a real film's gap isn't settled.", "check_against_measurements": "In HSE06, eleven vertical levels in amorphous oxides were 0.9 eV from measured absorption, photoemission and detrapping energies (root mean square), which misses our bar of 0.6, though an absorption also has the attraction that these leave out. The error in a change was 1.2 eV, against 2.1 for predicting none. HSE06's thermodynamic levels in two silicate glasses failed against redox potentials in melts: under 80% of pairs were in order, and changes were worse than predicting none. A melt compensates each charge and these cells don't, and the errors follow the defect's charge, by about 1 eV for each unit.", "definitions": "A level is the Fermi level at which two relaxed charges are equal in energy, whatever barrier lies between them. A vertical level keeps the atoms of its first charge, and has no attraction between electron and hole. Each method's edges are its own highest filled and lowest empty levels of the same cell with nothing added. They can be tail states, and they and the film's own traps can lie on the miscoordinated atoms that a fast quench leaves. U is the level at which a charge gains an electron less that at which it loses one. It is given only at sites where every carrier is on or beside the defect, and the spin on the P changes in both steps with no bond between anions made or broken, so its mean needn't be the difference of the mean levels. A carrier counts as spread if under about half of it lies in a sphere of 15 atoms' volume. So small a cell can't hold a shallow, hydrogen-like state. A state with no unpaired electron is spin-restricted. Each method has its own state of each charge, which is the lowest that it found, except that one with a spread carrier has to be 0.7 eV lower to count, and one with a carrier trapped elsewhere 0.5 eV. Charges that weren't tried can be lower, as the film itself can trap further carriers. A bond is any contact within 0.45 Å of the covalent radii's sum that no third atom bridges at over 80°. Formation energies have the Fermi level at the method's own valence edge, and exchange atoms with black P and bcc Ta. They leave out what the glass itself gained, where undoing the defect shows a gain. If the P held all the change, its formal valence would be the charge plus 5. An atom's spin or share is that in its Voronoi cell.", "charges_tried": ["+1", "0", "−1", "−2"], "site": "5 of 6", "place_angstrom": [4.54, 1.67, 2.87], "bonds_of_the_Ta_that_was_there_in_r2scan": "O at 1.80, O at 1.88, O at 1.91, O at 2.03, O at 2.03 Å", "the_host_cells_atoms_by_number_of_bonds_in_r2scan": {"O": {"2": 46, "3": 28, "4": 1}, "Ta": {"5": 4, "6": 22, "7": 4}}, "structure_before_relaxing_made_from_the_r2scan_host": {"lattice_angstrom": [[11.188, -0.169, 0.145], [-0.169, 11.082, -0.002], [0.145, -0.003, 11.201]], "positions_angstrom": {"O1": [6.1, 0.51, 3.44], "O2": [3.11, 2.19, 7.35], "O3": [4.38, 4.87, 0.02], "O4": [6.13, 5.09, 5.58], "O5": [0.82, 10.47, 2.0], "O6": [4.6, 9.61, 4.82], "O7": [9.09, 10.78, 1.97], "O8": [0.57, 0.98, 8.39], "O9": [0.73, 4.13, 7.54], "O10": [9.71, 7.68, 3.4], "O11": [3.5, 2.63, 1.59], "O12": [9.59, 8.35, 9.29], "O13": [4.01, 9.97, 1.25], "O14": [8.76, 10.92, 9.41], "O15": [4.6, 9.09, 10.07], "O16": [3.33, 5.51, 2.93], "O17": [3.1, 0.1, 9.02], "O18": [5.71, 1.5, 1.23], "O19": [4.59, 2.23, 10.13], "O20": [6.05, 4.83, 8.09], "O21": [6.39, 0.8, 9.21], "O22": [9.71, 0.14, 6.88], "O23": [9.81, 6.3, 5.38], "O24": [10.11, 3.0, 6.06], "O25": [3.86, 6.84, 5.2], "O26": [0.37, 4.98, 4.87], "O27": [10.15, 3.55, 3.37], "O28": [6.95, 10.17, 12.5], "O29": [2.79, 3.98, 9.33], "O30": [-0.03, 6.55, 7.56], "O31": [8.14, 2.35, 8.05], "O32": [9.14, 8.61, 0.85], "O33": [0.93, 9.66, 8.52], "O34": [7.57, 3.11, 5.21], "O35": [7.09, 9.66, 7.77], "O36": [0.01, 6.6, 10.35], "O37": [0.49, 1.55, 3.14], "O38": [0.89, 6.17, 2.88], "O39": [8.79, 1.08, 3.94], "O40": [1.52, 7.44, 5.15], "O41": [5.89, 5.18, 2.36], "O42": [2.36, 9.25, 3.44], "O43": [8.45, 7.59, 7.0], "O44": [1.82, 1.86, 10.88], "O45": [2.09, 7.64, 9.39], "O46": [1.74, 10.23, 5.74], "O47": [2.69, 7.3, 1.06], "O48": [7.92, 6.28, 9.79], "O49": [4.79, 10.83, 7.16], "O50": [7.19, 0.45, 6.14], "O51": [6.9, 3.79, 10.48], "O52": [0.43, 8.21, 1.3], "O53": [1.65, 4.66, 0.56], "O54": [2.71, 4.32, 5.5], "O55": [5.72, 6.98, 11.16], "O56": [10.16, 5.57, 1.59], "O57": [7.99, 1.14, 0.3], "O58": [3.09, 0.8, 3.71], "O59": [7.5, 2.82, 2.52], "O60": [0.53, 1.07, 5.44], "O61": [8.24, 5.35, 3.58], "O62": [7.25, 9.03, 10.39], "O63": [5.06, 3.07, 3.88], "O64": [3.33, 8.65, 7.23], "O65": [7.87, 9.23, 5.02], "O66": [10.68, -0.37, -0.19], "O67": [5.18, 7.85, 2.11], "O68": [5.91, 7.12, 8.54], "O69": [3.61, 5.64, 7.52], "O70": [5.64, 2.48, 7.24], "O71": [10.62, 9.77, 4.23], "O72": [2.04, 9.85, 10.88], "O73": [10.64, 8.9, 6.71], "O74": [8.71, 4.79, 7.34], "O75": [5.92, 7.94, 6.22], "Ta76": [8.67, 10.23, 11.2], "Ta77": [6.48, 2.0, 10.72], "Ta78": [6.83, 4.14, 3.71], "Ta79": [2.9, 3.38, -0.1], "Ta80": [3.0, 8.69, 5.35], "Ta81": [2.57, 3.99, 7.44], "Ta82": [1.21, 0.3, 10.06], "Ta83": [7.77, 7.99, 8.67], "Ta84": [10.18, 5.46, 3.55], "Ta85": [0.65, 6.26, 0.85], "Ta86": [8.11, 0.46, 7.83], "Ta87": [3.06, 9.19, 9.05], "Ta88": [5.53, 8.94, 0.55], "Ta89": [11.35, 10.69, 7.07], "Ta90": [5.21, 6.3, 6.72], "Ta91": [6.24, 5.57, 9.9], "Ta92": [4.51, 6.12, 1.58], "Ta93": [7.18, 3.6, 6.96], "Ta94": [10.26, 9.18, 2.29], "Ta95": [4.57, 1.22, 8.19], "Ta96": [10.3, 2.02, 4.45], "Ta97": [7.61, 0.88, 2.38], "Ta98": [10.47, 4.8, 6.7], "Ta99": [0.14, 7.77, 8.89], "Ta100": [9.44, 8.26, 5.37], "Ta101": [1.36, 0.01, 3.9], "Ta102": [2.2, 5.79, 4.43], "Ta103": [6.16, 9.85, 5.91], "Ta104": [2.3, 9.15, 1.49], "P105": [4.54, 1.67, 2.87]}}, "gap_in_hse06_ev": 4.89, "gap_in_r2scan_ev": 3.77, "levels": [{"charges": "+1/0", "above_valence_edge_in_hse06_ev": 1.13, "below_conduction_edge_in_hse06_ev": 3.75, "above_valence_edge_in_r2scan_ev": 0.49, "notes_on_hse06": ["Here a carrier lies mainly on the film's atoms beyond the defect's first neighbours at charge +1, in a trap that the film has anyway or that the defect made."]}, {"charges": "0/−1", "above_valence_edge_in_hse06_ev": 4.75, "below_conduction_edge_in_hse06_ev": 0.14, "above_valence_edge_in_r2scan_ev": 4.38, "notes_on_hse06": ["Here a carrier lies mainly on the film's atoms beyond the defect's first neighbours at charge −1, in a trap that the film has anyway or that the defect made."]}, {"charges": "−1/−2", "above_valence_edge_in_hse06_ev": 3.81, "below_conduction_edge_in_hse06_ev": 1.08, "above_valence_edge_in_r2scan_ev": 2.47, "notes_on_hse06": ["Here a carrier lies mainly on the film's atoms beyond the defect's first neighbours at charge −1, in a trap that the film has anyway or that the defect made."]}, {"charges": "0/−2", "above_valence_edge_in_hse06_ev": 4.28, "below_conduction_edge_in_hse06_ev": 0.61, "above_valence_edge_in_r2scan_ev": 3.43}], "vertical_levels": [{"from_charge": "−2", "to_charge": "−1", "above_valence_edge_in_hse06_ev": 1.52, "below_conduction_edge_in_hse06_ev": 3.36}], "states_in_hse06": [{"charge": "+1", "unpaired_electrons": 1, "carriers": "some trapped elsewhere in the film", "lowest_of_the_charges_tried_at_fermi_levels": "below 1.13 eV", "formation_energy_in_r2scan_ev": 2.0, "correction_included_in_hse06_ev": -0.12, "bonds_of_the_added_P": "O at 1.52, O at 1.52, O at 1.55, O at 1.59 Å", "atoms_with_most_spin": [{"atom": "O75", "spin": 0.7, "from_the_added_atom_angstrom": 6.4, "bonds": "Ta at 2.05, Ta at 2.08 Å"}, {"atom": "O6", "spin": 0.26, "from_the_added_atom_angstrom": 4.4, "bonds": "Ta at 1.90, Ta at 1.98 Å"}], "other_minima": [{"uncorrected_energy_over_this_in_hse06_ev": 0.48, "unpaired_electrons": 1}, {"uncorrected_energy_over_this_in_hse06_ev": 0.8, "unpaired_electrons": 1}], "unpaired_electrons_tried_in_either_method": [1], "starts": {"HSE06": 3, "r²SCAN": 9}, "largest_force_ev_per_angstrom": 0.048, "relaxed_positions_of_atoms_that_moved_over_0.15_angstrom": {"O1": [6.55, -0.03, 3.91], "O3": [4.15, 4.84, 0.08], "O6": [4.71, 9.39, 4.82], "O11": [3.27, 2.83, 1.74], "O13": [4.06, 9.85, 1.16], "O14": [8.66, 11.03, 9.58], "O18": [5.28, 1.42, 1.61], "O19": [4.42, 2.22, 10.35], "O21": [6.28, 0.91, 9.37], "O22": [9.81, 0.15, 7.02], "O28": [6.95, 10.01, 12.61], "O29": [2.63, 3.96, 9.33], "O34": [7.4, 3.04, 5.23], "O36": [-0.05, 6.75, 10.4], "O37": [0.7, 1.64, 3.13], "O39": [8.97, 1.09, 3.99], "O41": [5.82, 5.05, 2.33], "O46": [1.88, 10.33, 5.69], "O49": [4.86, 10.92, 7.0], "O50": [7.26, 0.65, 6.28], "O51": [6.76, 3.73, 10.6], "O53": [1.42, 4.66, 0.53], "O56": [10.05, 5.69, 1.61], "O57": [7.64, 1.05, 0.5], "O58": [3.34, 0.9, 3.31], "O59": [7.39, 2.63, 2.62], "O61": [8.17, 5.16, 3.59], "O63": [4.93, 2.82, 3.65], "O65": [8.04, 9.34, 5.1], "O68": [6.01, 7.16, 8.42], "O69": [3.7, 5.52, 7.55], "O70": [5.59, 2.56, 7.39], "O71": [10.82, 9.87, 4.18], "O75": [5.88, 8.12, 6.13], "Ta77": [6.22, 1.98, 10.95], "Ta78": [6.7, 4.0, 3.71], "Ta79": [2.73, 3.42, -0.13], "Ta86": [8.22, 0.52, 7.92], "Ta91": [6.42, 5.55, 9.87], "Ta96": [10.44, 2.07, 4.41], "Ta97": [7.62, 0.71, 2.63], "Ta101": [1.51, 0.09, 3.84], "Ta103": [6.33, 10.11, 5.69], "P105": [4.19, 1.99, 2.62]}}, {"charge": "0", "unpaired_electrons": 0, "lowest_of_the_charges_tried_at_fermi_levels": "above 1.13 eV and below 4.28 eV", "formation_energy_in_r2scan_ev": 2.49, "bonds_of_the_added_P": "O at 1.52, O at 1.53, O at 1.54, O at 1.59 Å", "unpaired_electrons_tried_in_either_method": [0], "starts": {"HSE06": 1, "r²SCAN": 10}, "largest_force_ev_per_angstrom": 0.012, "relaxed_positions_of_atoms_that_moved_over_0.15_angstrom": {"O1": [6.61, -0.12, 3.95], "O4": [5.91, 5.29, 5.21], "O10": [9.79, 7.79, 3.55], "O11": [3.34, 2.9, 1.7], "O14": [8.68, 10.9, 9.6], "O18": [5.32, 1.45, 1.62], "O19": [4.43, 2.16, 10.33], "O20": [6.31, 4.94, 7.88], "O21": [6.31, 0.8, 9.46], "O23": [9.69, 6.14, 5.37], "O28": [6.93, 10.05, 12.61], "O31": [8.32, 2.24, 8.26], "O34": [7.39, 3.23, 5.37], "O37": [0.72, 1.7, 3.13], "O39": [8.98, 1.08, 4.07], "O41": [5.83, 5.0, 2.23], "O43": [8.41, 7.43, 7.04], "O46": [1.82, 10.35, 5.69], "O50": [7.23, 0.57, 6.33], "O51": [6.72, 3.68, 10.42], "O57": [7.7, 1.09, 0.54], "O58": [3.34, 0.95, 3.26], "O59": [7.39, 2.6, 2.76], "O61": [8.17, 5.18, 3.5], "O63": [4.93, 2.86, 3.67], "O65": [8.02, 9.26, 5.18], "O69": [3.81, 5.53, 7.53], "O70": [5.74, 2.54, 7.6], "O71": [10.84, 10.02, 4.16], "O74": [8.87, 4.68, 7.57], "Ta76": [8.6, 10.23, 11.36], "Ta77": [6.26, 1.95, 10.96], "Ta78": [6.68, 4.1, 3.74], "Ta79": [2.77, 3.42, -0.17], "Ta81": [2.69, 3.98, 7.34], "Ta86": [8.22, 0.38, 7.94], "Ta90": [5.26, 6.38, 6.55], "Ta93": [7.37, 3.46, 7.19], "Ta94": [10.35, 9.25, 2.4], "Ta96": [10.46, 2.07, 4.44], "Ta97": [7.63, 0.72, 2.69], "Ta100": [9.42, 8.12, 5.53], "Ta101": [1.51, 0.13, 3.82], "Ta103": [6.23, 10.01, 5.73], "P105": [4.22, 2.04, 2.61]}}, {"charge": "−1", "unpaired_electrons": 1, "carriers": "some trapped elsewhere in the film", "formation_energy_in_r2scan_ev": 6.88, "correction_included_in_hse06_ev": 0.25, "bonds_of_the_added_P": "O at 1.51, O at 1.53, O at 1.54, O at 1.59 Å", "atoms_with_most_spin": [{"atom": "Ta88", "spin": 0.22, "from_the_added_atom_angstrom": 5.0, "bonds": "O at 1.94, O at 1.95, O at 1.96, O at 2.00, O at 2.04, O at 2.06 Å"}, {"atom": "Ta104", "spin": 0.15, "from_the_added_atom_angstrom": 4.5, "bonds": "O at 1.86, O at 1.97, O at 1.98, O at 2.01, O at 2.06, O at 2.09 Å"}, {"atom": "Ta87", "spin": 0.14, "from_the_added_atom_angstrom": 6.2, "bonds": "O at 1.85, O at 1.86, O at 1.93, O at 2.01, O at 2.15, O at 2.30 Å"}], "other_minima": [{"uncorrected_energy_over_this_in_hse06_ev": 0.65, "unpaired_electrons": 1, "carriers": "on or beside the defect"}], "unpaired_electrons_tried_in_either_method": [1], "starts": {"HSE06": 2, "r²SCAN": 12}, "largest_force_ev_per_angstrom": 0.042, "relaxed_positions_of_atoms_that_moved_over_0.15_angstrom": {"O1": [6.61, -0.13, 3.94], "O3": [4.24, 4.87, -0.07], "O4": [5.92, 5.29, 5.21], "O10": [9.79, 7.78, 3.54], "O11": [3.33, 2.91, 1.71], "O14": [8.68, 10.92, 9.59], "O18": [5.3, 1.45, 1.62], "O19": [4.42, 2.18, 10.33], "O20": [6.31, 4.94, 7.88], "O21": [6.3, 0.81, 9.46], "O23": [9.69, 6.15, 5.37], "O31": [8.31, 2.24, 8.24], "O32": [9.25, 8.7, 0.91], "O34": [7.37, 3.22, 5.35], "O37": [0.69, 1.68, 3.12], "O39": [8.97, 1.07, 4.08], "O41": [5.8, 4.98, 2.23], "O46": [1.82, 10.36, 5.71], "O50": [7.23, 0.56, 6.32], "O51": [6.72, 3.68, 10.43], "O53": [1.51, 4.69, 0.51], "O57": [7.71, 1.12, 0.53], "O58": [3.33, 0.95, 3.26], "O59": [7.38, 2.6, 2.75], "O61": [8.17, 5.19, 3.49], "O63": [4.92, 2.84, 3.67], "O65": [8.02, 9.25, 5.17], "O69": [3.81, 5.51, 7.53], "O70": [5.73, 2.55, 7.6], "O71": [10.81, 10.02, 4.17], "O74": [8.86, 4.68, 7.55], "Ta76": [8.61, 10.25, 11.36], "Ta77": [6.26, 1.96, 10.96], "Ta78": [6.67, 4.1, 3.72], "Ta79": [2.77, 3.43, -0.18], "Ta86": [8.23, 0.38, 7.92], "Ta90": [5.26, 6.38, 6.56], "Ta93": [7.35, 3.46, 7.17], "Ta94": [10.36, 9.26, 2.4], "Ta96": [10.45, 2.06, 4.43], "Ta97": [7.62, 0.71, 2.69], "Ta100": [9.43, 8.13, 5.52], "Ta101": [1.5, 0.11, 3.84], "Ta103": [6.22, 10.01, 5.73], "P105": [4.21, 2.04, 2.61]}}, {"charge": "−2", "unpaired_electrons": 0, "carriers": "on or beside the defect", "lowest_of_the_charges_tried_at_fermi_levels": "above 4.28 eV", "formation_energy_in_r2scan_ev": 9.35, "correction_included_in_hse06_ev": 0.5, "bonds_of_the_added_P": "O at 1.60, O at 1.60, O at 1.67 Å", "other_minima": [{"uncorrected_energy_over_this_in_hse06_ev": 1.11, "unpaired_electrons": 0, "carriers": "some trapped elsewhere in the film"}], "unpaired_electrons_tried_in_either_method": [0, 2], "starts": {"HSE06": 2, "r²SCAN": 26}, "largest_force_ev_per_angstrom": 0.039, "relaxed_positions_of_atoms_that_moved_over_0.15_angstrom": {"O1": [6.6, -0.2, 3.8], "O2": [3.16, 2.33, 7.52], "O3": [4.31, 4.83, 0.16], "O4": [6.09, 5.2, 5.94], "O11": [3.38, 2.72, 1.76], "O13": [4.02, 9.84, 1.14], "O16": [3.33, 5.64, 3.02], "O18": [5.77, 1.24, 1.36], "O20": [6.14, 4.53, 8.5], "O29": [2.62, 4.07, 9.5], "O34": [7.32, 3.13, 5.26], "O51": [6.95, 3.78, 10.97], "O54": [2.65, 4.53, 5.7], "O58": [3.04, 1.13, 3.69], "O59": [7.4, 2.63, 2.55], "O61": [8.15, 5.11, 3.62], "O63": [4.87, 2.96, 3.76], "O68": [6.06, 7.01, 8.47], "O69": [3.72, 5.65, 7.7], "O75": [5.91, 8.13, 6.15], "Ta77": [6.46, 1.93, 10.97], "Ta78": [6.66, 3.87, 3.65], "Ta81": [2.57, 4.09, 7.6], "Ta84": [10.02, 5.41, 3.51], "Ta90": [5.13, 6.53, 6.73], "Ta91": [6.46, 5.43, 10.08], "Ta97": [7.49, 0.63, 2.47], "Ta103": [6.23, 10.01, 5.67], "P105": [3.33, 2.74, 3.36]}}]}